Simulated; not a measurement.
{"formula": "BiB3O6", "space_group": "Pca2_1", "property": "point defect", "of": {"defect": "interstitial O"}, "method": {"name": "DD-RSH-CAM supercell at one k-point, with the atoms held where r²SCAN left them after a search in PBEsol, and corrected for its size", "program": "VASP 6.6.1, with our DFT code for the band gap and the permittivities, and pydefect 0.10.1 for the correction"}, "notes": ["Charges from +2 to −2 were calculated, in a supercell of 160 atoms whose images lie 8.9 Å apart. There, at one mean-value k-point, away from Γ, VASP relaxed 16 defect structures with PBEsol, and then, with r²SCAN, the best at each charge that the defect held. A relaxation stops, often at its first step in the second functional, once it is predicted to gain under 4 meV more in the first or 8 meV in the second, and that gain is counted. One that runs out of steps may have up to 50 meV left. The size correction (after Kumagai and Oba) uses a static permittivity of 16 to 27 by axis.", "The exact exchange is cut off at 7.0 Å, the radius of a sphere of the supercell's volume, but the nearest images lie only 8.9 Å apart. A bond's or an ion's electrons spread over an Å or two, so they partly exchange with their own copies, which lowers the valence band, and can put a level in DD-RSH-CAM too high in the gap by perhaps 0.2 eV.", "Only its likeliest places were calculated, so a lower one may have been missed.", "The remaining notes are on the crystal's structure and ground state.", "With spin–orbit coupling a gap in r²SCAN is usually too narrow, so it needn't be nearer the real one than the gap without."], "caution": "Some of these results are doubtful; see the notes after them.", "structure": {"cell": {"a": 18.464, "b": 4.461, "c": 4.288}, "sites": [["Bi", "4a", 0.1622, 0.1548, 0], ["B", "4a", 0.0016, 0.8245, 0.0808], ["B", "4a", 0.0723, 0.6717, 0.5529], ["B", "4a", 0.2128, 0.634, 0.5298], ["O", "4a", 0.0181, 0.8722, 0.7263], ["O", "4a", 0.0602, 0.3617, 0.628], ["O", "4a", 0.0679, 0.7365, 0.2231], ["O", "4a", 0.1458, 0.7572, 0.6621], ["O", "4a", 0.2116, 0.3093, 0.5374], ["O", "4a", 0.2244, 0.7466, 0.2114]], "relaxed_in": "r²SCAN", "starting_structure": "a calculated one from the Materials Project"}, "values": {"stable_charges": null, "transition_levels": null}, "ground_state": {"method": "r²SCAN", "program": "our DFT code", "energy_above_hull_meV_per_atom": 0, "magnetic_order": "none"}, "notes_on_the_results": {"notes": ["VASP then ran DD-RSH-CAM on five of the defect's structures and on the perfect cell, with the atoms held. Those are the states that were stable in r²SCAN or might become so, and the hybrid hasn't tested any other charge. The valence-band top is the perfect cell's highest level, moved by r²SCAN's step from its k-point to the true top, and the gap of 6.5 eV is DD-RSH-CAM's by our DFT code. These values leave out spin–orbit coupling, which narrows the ground state's gap by 1.05 eV. DD-RSH-CAM's share of exact exchange falls from 100% at short range to 24% at long range, which is the inverse of the crystal's electronic permittivity, and is half way between at 0.3 Å.", "Its levels in DD-RSH-CAM aren't settled, since the exact exchange reaches too far for a supercell of this shape.", "Counting from the valence-band top, the study from r²SCAN's energies, in HSE06's gap of 5.4 eV, has (+2/0) at 1.52 eV; (0/−1) at 3.32 eV; (−1/−2) at 3.66 eV. That puts (+2/0) 3.85 eV, (0/−1) 2.05 eV and (−1/−2) 1.71 eV below HSE06's conduction-band bottom.", "These further numbers aren't settled. By DD-RSH-CAM's own states, at +2, +1, 0, −1 and −2, (+2/0) lies 2.26 eV above the valence-band top, (0/−1) lies 2.33 eV below the conduction-band bottom and (−1/−2) lies 1.84 eV below the conduction-band bottom.", "The remaining notes are on the crystal's structure and ground state.", "Without spin–orbit coupling, a wide gap in r²SCAN of an oxide of Bi is typically within about 10% of the measured edge of absorption."], "on_the_method": {"known_error": "This sort of defect wasn't checked systematically, but donors' levels deeper than 0.1 eV were 0.4 eV from measured ones on average, and anion vacancies' 0.2 eV."}}, "run_times": {"this_property": ["Our DFT code, r²SCAN DFPT permittivity and Born charges with their ground state (40 atoms, 30 k-points, further k-points of its own for the field's response): 37 s on 16 vCPUs (AMD EPYC).", "Our DFT code, RPA@r²SCAN dielectric matrix at one q-point with its ground state (40 atoms, 4 k-points, 1,473 empty bands, 150 eV screening cutoff): 1.9 min on 16 vCPUs (Intel Xeon).", "Our DFT code, DD-RSH-CAM single point (40 atoms, 18 k-points): 75 s on 16 vCPUs (Intel Xeon).", "Our DFT code, DD-RSH-CAM's screened stand-in single point with band energies (40 atoms, 18 k-points, bands at 5 k-points): 2.4 min on 16 vCPUs (Intel Xeon).", "Our DFT code, r²SCAN single point (40 atoms, 30 k-points): 19 s on 4 vCPUs (AMD EPYC).", "Our DFT code, HSE06 single point with band energies (40 atoms, 18 k-points, bands at 5 k-points): 3.0 min on 16 vCPUs (AMD EPYC).", "Our DFT code, r²SCAN single point with band energies (40 atoms, 50 k-points, bands at 4 k-points): 15 s on 16 vCPUs (AMD EPYC).", "Our DFT code, r²SCAN DFPT Γ-point phonons, permittivity and Born charges with their ground state (40 atoms, 30 k-points, further k-points of its own for the field's response): 2.3 min on 16 vCPUs (AMD EPYC).", "pydefect, finite-size charge corrections, 19 runs: 2 to 4 s each on 4 vCPUs (AMD EPYC), summing to 61 s.", "Its runs, timed or not, include those on the perfect crystal, and the semilocal search for the defect's structures."]}}